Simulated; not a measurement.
{"formula": "Rh2GeSb", "space_group": "Pmc2_1", "property": "electric field gradients and quadrupole couplings", "method": {"name": "r²SCAN", "program": "dft", "known_error": "In our tests on 74 crystals, 83 quadrupole couplings of various elements lay typically 10% from the measured ones, and within 25% four times in five, though small ones can be far off."}, "notes": ["The gradients are for atoms at rest. Vzz is the tensor's principal value of largest size. A coupling is the size of eQVzz/h, for the isotope's tabulated quadrupole moment Q (Stone, IAEA, INDC(NDS)-0833, 2021). A site's number counts its element's sites in the structure's order.", "Spin–orbit coupling is left out, which can move the gradients at and beside Sb. In our tests it moved some heavy elements' by next to nothing, and Bi's in Bi₂Se₃ by over half."], "caution": "Some of these results are doubtful; see the notes after them.", "structure": {"cell": {"a": 3.705, "b": 6.448, "c": 5.701}, "sites": [["Rh", "2a", 0, 0.0697, 0], ["Rh", "2b", 0.5, 0.4627, 0.0103], ["Ge", "2a", 0, 0.3474, 0.7163], ["Sb", "2b", 0.5, 0.1655, 0.3215]], "relaxed_in": "r²SCAN", "starting_structure": "a calculated one from the Open Quantum Materials Database"}, "values": {"sites": {"Rh1": {"Vzz_1e21_V_per_m2": 4.01, "asymmetry": 0.59}, "Rh2": {"Vzz_1e21_V_per_m2": 2.98, "asymmetry": 0.35}, "Ge": {"Vzz_1e21_V_per_m2": 12.8, "asymmetry": 0.57, "isotope": "73Ge", "quadrupole_coupling_size_MHz": 60.5, "highest_NQR_line_MHz": 9.81}, "Sb": {"Vzz_1e21_V_per_m2": -10.8, "asymmetry": 0.77, "Vzz_axis": "at 46° to its shortest bond (to Rh)", "isotope": "121Sb", "quadrupole_coupling_size_MHz": 141, "highest_NQR_line_MHz": 38.8}}}, "ground_state": {"method": "r²SCAN", "program": "dft", "energy_above_hull_meV_per_atom": 15, "magnetic_order": "none"}, "notes_on_the_results": {"notes": ["By Löwdin's projections, Sb's p orbital along the axis of Vzz holds 1.12 electrons, and the two across it 1.03 each on average. These counts move charge from anions to cations, so they compare only between sites with like neighbours, and to about 0.03 electron. In our tests an imbalance of under 0.2 electron followed the gradient poorly.", "At Rh1, Rh2 and Ge, a coarser mesh of k-points may change the gradient by up to a quarter, or by 0.04 × 10²¹ V/m² where it is small.", "The remaining notes are on the crystal's structure and ground state.", "The crystal lies 15 meV per atom above another structure of this formula, one built by analogy with a form of Rh₂GeP, in space group P2_1/c."]}, "run_times": {"this_property": ["r²SCAN single point with electric field gradients, 2 runs (8 atoms): 23 s (1,344 k-points) and 39 s (2,880 k-points) on 16 vCPUs (AMD EPYC).", "r²SCAN single point (8 atoms, 660 k-points): 58 s on 4 vCPUs (AMD EPYC).", "Together these used 20 vCPU-minutes."]}}